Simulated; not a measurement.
{"formula": "Cd2GeSiP4", "space_group": "I-4", "property": "surface energy and band edges", "of": {"face": "(0 0 1)", "terminations": ["half a plane of CdGe, with 2 P at 1.36 Å beneath it as cut", "half a plane of CdGe, with 2 P at 1.36 Å beneath it as cut"]}, "method": {"name": "r²SCAN on a slab, with HSE06 for the band edges that are marked so", "program": "dft", "known_error": "In our tests on ten faces, ionisation energies were on average 0.4 eV off in HSE06 and 0.8 in r²SCAN, and up to 1.1 and 1.7 too low (MgO), and seven faces' affinities 0.3 and 0.4 eV off on average, and up to 0.9 and 1.2; the surface energy is untested."}, "notes": ["The band edges are the crystal's own, and leave out the face's states in the gap, which either side may hold.", "The cut leaves half of one plane on each side, and a face that ends in a whole plane can have very different values.", "The cut breaks 6.1 Cd–P (2.56 Å) and 6.1 Ge–P (2.34 Å) bonds per nm², for the two new faces together.", "The slab's two sides end in the same planes, but their atoms may lie differently, so its energy and stress are their means, and any pair of numbers has one for each.", "The slab is bare and stoichiometric. A learned potential (PET-OMat) chose its cut and starting positions, from which r²SCAN relaxed it, with its middle held. A reconstruction may have been missed.", "The remaining notes are on the crystal's structure and ground state.", "The gap in r²SCAN is typically 20 to 30% too narrow, by our tests."], "caution": "Some of these results are doubtful; see the notes after them.", "values": {"mean_surface_energy_J_per_m2": 1.01, "ionisation_energy_eV": [4.81, 5.19], "electron_affinity_eV": [3.19, 3.58], "ionisation_energy_hse06_eV": [4.94, 5.41], "electron_affinity_hse06_eV": [2.86, 3.33], "empty_surface_states_below_conduction_bottom_eV": 0.93, "mean_tensile_surface_stress_averaged_over_directions_N_per_m": 0.7, "outer_atoms_move_out_from_slab_middle_A": [{"Ge": 0.13, "Cd": -0.71}, {"Cd": -0.9, "Ge": -1.25}]}, "structure": {"cell": {"a": 5.728, "c": 10.65}, "sites": [["Cd", "2a", 0, 0, 0], ["Cd", "2c", 0, 0.5, 0.25], ["Ge", "2b", 0, 0, 0.5], ["Si", "2d", 0, 0.5, 0.75], ["P", "8g", 0.2101, 0.2561, 0.628]], "relaxed_in": "r²SCAN", "starting_structure": "a calculated one from the Open Quantum Materials Database", "slab": {"atoms": 64, "thickness_A": 21.3, "surface_cell": {"a": 8.1, "b": 8.1, "gamma": 90.0}}}, "ground_state": {"method": "r²SCAN", "program": "dft", "energy_above_hull_meV_per_atom": 0, "magnetic_order": "none"}, "notes_on_the_results": {"notes": ["Relaxing forms new P–P bonds of 2.25 Å.", "It moves Ge atoms by up to 1.2 Å, so the values are of a face that has rearranged, and may no longer end as it was cut.", "Another cut of this face gives 0.96 J/m², as the mean of its two sides.", "Another cut of this face, which the learned potential puts about as low or lower, wasn't calculated to the end or failed a check."]}, "run_times": {"this_property": ["The learned potential PET-OMat, first guess at the structure, which DFT may not use (8 atoms): 7 s on 4 vCPUs (AMD EPYC).", "The learned potential PET-OMat, screening and relaxations of candidate slabs, 3 runs (at most 128 atoms): from 52 s (1 face) to 4.3 min (14 faces) on 16 vCPUs, summing to 6.1 min.", "r²SCAN single point, 26 runs: from 12 s (16 atoms, 105 k-points) to 4.5 min (64 atoms, 54 k-points, cell with vacuum) on 16 vCPUs, summing to 24 min.", "r²SCAN single point, 9 runs: from 12 s (8 atoms, 60 k-points) to 50 s (48 atoms, 4 k-points, cell with vacuum) on 4 vCPUs, summing to 3.6 min.", "r²SCAN relaxation in a fixed cell, 8 runs (cell with vacuum): from 17 s (24 atoms, 9 k-points, 5 steps) to 2.1 min (64 atoms, 12 k-points, 8 steps) on 16 vCPUs (AMD EPYC), summing to 7.0 min.", "r²SCAN single point with band energies, 4 runs (cell with vacuum): from 64 s (40 atoms, 9 k-points, bands at 20 k-points) to 4.5 min (64 atoms, 16 k-points, bands at 20 k-points) on 16 vCPUs, summing to 9.9 min.", "r²SCAN single point with band energies (8 atoms, 4×4×4 k-mesh, bands at 1 k-point): 9 s on 4 vCPUs (AMD EPYC).", "HSE06 single point with band energies (8 atoms, 4×4×4 k-mesh, bands at 1 k-point): 21 s on 16 vCPUs (Intel Xeon).", "HSE06 single point, 4 runs (cell with vacuum): from 2.0 min (24 atoms, 4 k-points) to 28 min (48 atoms, 6 k-points) on 16 vCPUs (AMD EPYC), summing to 74 min.", "Together these used 33 vCPU-hours.", "These runs were for 6 cuts of its faces together."]}}